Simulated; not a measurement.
{"formula": "ErCo2B2", "space_group": "I4/mmm", "property": "electric field gradients and quadrupole couplings", "method": {"name": "r²SCAN", "program": "our DFT code", "known_error": "In our tests on 74 crystals, 83 quadrupole couplings of various elements lay typically 10% from the measured ones, and within 25% four times in five, though small ones can be far off."}, "notes": ["The gradients are for atoms at rest. Vzz is the tensor's principal value of largest size. A coupling is the size of eQVzz/h, for the isotope's tabulated quadrupole moment Q (Stone, IAEA, INDC(NDS)-0833, 2021).", "In our tests on five metals of lanthanides with 4f in the core, each relaxed in both codes, our DFT code's and VASP's gradients at atoms other than the lanthanide and Pt differed by up to a quarter, and small ones and their asymmetries by more.", "Any hyperfine field from the 4f moments of Er is left out.", "The remaining notes are on the crystal's structure and ground state.", "Er is calculated as trivalent, with its 4f electrons held in the core, so their moment and levels are left out. Its PAW file is pslibrary's, regenerated with an added f projector that was set by agreement with VASP."], "caution": "Some of these results are doubtful; see the notes after them.", "structure": {"cell": {"a": 3.518, "c": 9.193}, "sites": [["Er", "2a", 0, 0, 0], ["Co", "4d", 0, 0.5, 0.25], ["B", "4e", 0, 0, 0.3501]], "relaxed_in": "r²SCAN", "starting_structure": "a calculated one from the Materials Project"}, "values": {"sites": {"Er": {"Vzz_1e21_V_per_m2": null}, "Co": {"Vzz_1e21_V_per_m2": 1.27, "asymmetry": 0.0, "isotope": "59Co", "quadrupole_coupling_size_MHz": 12.9, "highest_NQR_line_MHz": 2.77}, "B": {"Vzz_1e21_V_per_m2": 1.01, "asymmetry": 0.0, "Vzz_axis": "along c", "isotope": "11B", "quadrupole_coupling_size_MHz": 0.987, "highest_NQR_line_MHz": 0.494}}}, "ground_state": {"method": "r²SCAN", "program": "our DFT code", "energy_above_hull_meV_per_atom": 0, "magnetic_order_without_4f_moments": "none"}, "notes_on_the_results": {"notes": ["In 10²¹ V/m², Vzz comes out as −20.1 (asymmetry 0.00) at Er. That isn't given as a value, since the 4f electrons are frozen as a round shell, which leaves out their own gradient.", "By Löwdin's projections, B's p orbital along the axis of Vzz holds 0.82 electrons, and the two across it 0.93 each on average. These counts move charge from anions to cations, so they compare only between sites with like neighbours, and to about 0.03 electron. In our tests an imbalance of under 0.2 electron followed the gradient poorly.", "At Co, a coarser mesh of k-points may change the gradient by up to a quarter, or by 0.04 × 10²¹ V/m² where it is small.", "The remaining notes are on the crystal's structure and ground state.", "Learned potentials relaxed some other structures of this formula and put them higher, and DFT didn't calculate them, so one may still be lower."]}, "run_times": {"this_property": ["Our DFT code, r²SCAN single point with electric field gradients, 2 runs (5 atoms): 15 s (3,888 k-points) and 25 s (6,912 k-points) on 4 vCPUs (AMD EPYC).", "Our DFT code, r²SCAN single point (5 atoms, 1,600 k-points): 13 s on 4 vCPUs (AMD EPYC).", "Together these used 3.5 vCPU-minutes."]}}